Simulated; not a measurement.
{"subject": "A step of wet etching: the Sn–O bond of Sn(OH)₃–OSn(OH)₂CH₃, attacked in water by F⁻, with 3 further water molecules", "context": "The cluster is a free molecule that stands for one site of a tin-oxo resist, with no lattice to hold it. A metal starts with at most four neighbours here, fewer than it has in many solids, and so may react far more easily than its film. Its levels include its uptake of water, which is taken to be fast, so they aren't like for like with a nonmetal's. It can take up only the case's own few waters, which it shares with any second metal, so it may still have too few. The etchant is met in ammonium fluoride and buffered HF. Clusters and etchants are crossed systematically, so this needn't be a workable etch, and one step's rate isn't a film's etch rate.", "cluster_smiles": "[CH3][Sn]([OH])([OH])[O:2][Sn:1]([OH])([OH])[OH]", "etchant_smiles": "[F-:3]", "numbered_atoms": "1 is the centre, 2 leaves it, and 3 or an atom like it attacks. Protons on N, O, S and halogens are free to move, so the names are of the starting forms.", "total_charge": -1, "method": {"search": "A learned potential (OrbMol-v2), with a correction for the solvent that we fitted to DFT, searched at random for the complexes, intermediates and saddles, with protons passing directly or by way of the other molecules. It kept only paths on which the named etchant breaks the named bond, though a water may bind the centre too, and which leave the cluster's other bonds whole. So an attack by another of the molecules, on another bond or on a capping group may be faster. It also left out structures with a further bridge to a metal, which can be much lower. Most of that search ran on a quicker network that we taught to copy the potential, which then refined the lowest. A second search tried more of the waters on each metal, and other ways of sharing them and their protons, at the minima and saddles of the likelier paths, and a third did so again at those that then seemed to decide the barrier. DFT converged those that seemed clearly lower, and ωB97M-V chose among them. B3LYP-D4 binds each of a metal's ligands about 10 kJ/mol more weakly than ωB97M-V. That, and its liking for H₃O⁺, were then allowed for in choosing those forms, the paths and the side wells. All structures are closed shells, so no path by way of radicals, or of the solid's own electrons and holes, was searched.", "structures_and_vibrations": "B3LYP-D4 in PySCF, in a C-PCM continuum of water with SMD's radii (but at least 2 Å for metals), then converged the lowest candidates, followed each saddle downhill to both its ends by relaxations in short steps, and gave the vibrations, by differences of its forces. Its basis is def2-SVP on H to F, and def2-TZVP on heavier atoms without the main groups' f functions, with diffuse functions on N, chalcogens and halogens. Every structure, vibration and energy here is from DFT or beyond. ", "energies": "Final energies are single points by PySCF, in the def2-TZVPD basis with density fitting, in SMD's continuum of water at 25 °C, with SMD18's radii for Br and I and at least 2 Å for each metal. Elements past Kr have def2's scalar-relativistic core potentials, and there is no other relativity, no spin–orbit coupling and no counterpoise correction. The second continuum is C-PCM, with 1.2 times the van der Waals radii (1.32 Å for H, and at least 2.4 Å for metals) and no surface tensions. The values in a vacuum are on the same structures. There most ions with two or more negative charges don't bind their last electrons, which only the basis holds in. CCSD(T) is a composite estimate of its basis limit in a vacuum, with ωB97M-V's solvation energy added: Hartree–Fock in quadruple zeta, MP2's correlation extrapolated from triple and quadruple zeta (both by PySCF), and Psi4's DLPNO-CCSD(T) less its local MP2 in triple zeta, with its normal cut-offs, but for a tight one on pairs and looser ones on triples. The bases are jun-cc-pV(n+d)Z for H, B to F and Al to Cl, cc-pwCVnZ for the d block, and aug-cc-pwCVnZ less its highest diffuse shell for the heavier p block, with core potentials from Cu on. The d block's outer cores and the heavier p block's d shells are correlated, and other cores are frozen. On 14 small reactions of ours, the local approximation was 0.014 eV (0.6% of their mean size) from canonical CCSD(T) on average, and at most 0.04 eV (3%), and bound every complex a little too weakly.", "charges_and_bond_orders": "Charges, Wiberg's bond orders (both in intrinsic atomic orbitals) and frontier levels are ωB97M-V's in SMD. Atoms are numbered by their lines in that point's own structure, and angles are in degrees.", "free_energies": "A free energy adds to each method's energy the zero-point and thermal terms of a rigid rotor and harmonic oscillator, with Grimme's free-rotor entropy for soft modes, at 1 mol/L. Each state is the lowest arrangement that was found for it, with no symmetry number or entropy of conformers, so values are for one bond. Changes of conformer and of hydrogen bonds, the moves of protons away from an intermediate's centre or within the reactants' and products' complexes, and a metal's uptake of water are all taken to be fast.", "barriers_and_rates": "The barrier is the largest rise in free energy along the path, from the separate reactants, their complex, or any intermediate that is reached before that rise's top. B3LYP-D4, with estimated thermal terms, judges which minima off the path are so reached. But where such a minimum seemed deep enough to raise the barrier, and its way in lay within about 30 kJ/mol of that top, ωB97M-V at 25 °C settles it for all methods. Every method's barrier is along the path that is lowest by ωB97M-V, which needn't be its own lowest. Rates are Eyring's, with no tunnelling or recrossing. The continuum is that of pure water at 25 °C at every temperature, which is a rough stand-in for a hot or concentrated bath, and its own entropy is counted in the energy. Bringing molecules together costs a gas's entropy here, so a barrier from the separate reactants probably grows too fast with temperature, by roughly 15 kJ/mol in 100 K, and these rates give no reliable activation energy."}, "known_errors": "These calculations missed their check against measurements, in every method. On 31 measured rates of molecules in water, ωB97M-V's barriers are 13 kJ/mol (17%) off on average, which is over a hundredfold in rate. It orders 49 of 53 clearly different pairs of molecules' rates rightly, but its differences are about as far off as the measured ones are large. Against 19 etch rates of Si, Ge and their compounds, each taken as one site's barrier, it's 27 kJ/mol (30%) off, and orders only 16 of 21 clear pairs rightly, so it doesn't predict selectivities. Its 22 activation energies are 30 kJ/mol (51%) too low on average. No molecule tested an oxidation, fluoride's attack on Si, or any bond of Si or Ge but Si–O, and nothing tested HfO₂, ZrO₂, a low-k film or any III–V compound but AlN. For metals, ωB97M-V's barriers are 15 kJ/mol (29%) too low on average for eight exchanges on dissolved Al and Ga. Against nine etch rates of metals' oxides they are 44 (54%) too low, and order only 8 of 14 clear pairs rightly. In our own tests, three new searches in place of the one, with an earlier and less thorough way of following them up, moved 102 barriers by 4 kJ/mol (6%) on average, 13 of them by over 10, and by at most 26. Converging and vibrating the structures again in a triple-zeta basis on every atom moved 21 smaller cases' barriers by 1.2 kJ/mol (1.4%) on average, and by at most 4. The forces leave out the grid's response. Adding it, on a finer grid, moved 34 structures' free energies by 0.3 kJ/mol on average (0.4% of a typical barrier), and by at most 3.", "separate_reactants": {"about": "The zero of every level is the cluster alone at 1 mol/L, and the etchant together with its waters at 1 mol/L, each in the continuum. Its metal has taken up no more water there, so the other levels include any that it then binds.", "cluster": {"centre": "Sn6", "centre's_charge": 2.01, "centre's_neighbours": [{"atoms": "Sn6–O5", "group": "O(Sn), which leaves", "length_ang": 1.967, "bond_order": 0.71, "charge": -1.04, "hydrogen_bonds_accepted": 0}, {"atoms": "Sn6–O7", "group": "OH", "length_ang": 1.985, "bond_order": 0.7, "charge": -0.94, "hydrogen_bonds_accepted": 0, "angle_from_the_leaving_atom": 109}, {"atoms": "Sn6–O8", "group": "OH", "length_ang": 1.983, "bond_order": 0.7, "charge": -0.92, "hydrogen_bonds_accepted": 0, "angle_from_the_leaving_atom": 112}, {"atoms": "Sn6–O9", "group": "OH", "length_ang": 1.981, "bond_order": 0.7, "charge": -0.92, "hydrogen_bonds_accepted": 0, "angle_from_the_leaving_atom": 113}], "highest_filled_eV": -10.834, "lowest_empty_eV": -0.258}, "etchant_with_its_waters": {"molecules": "F⁻ + 3 H₂O", "highest_filled_eV": -11.043, "imaginary_modes_counted_as_real_per_cm": ["44i"]}}, "mechanism": "binding first: the metal takes a new group, beside its waters or in place of one, and the bond breaks afterwards", "lowest_path_found": [{"point": "the reactants' complex", "molecules": "Sn₂CH₁₄O₉ + F⁻", "free_energy_at_25_C_kJ_per_mol": {"ωB97M-V": -48.9, "PBE0-D3(BJ)": -35.9, "r²SCAN-D4": -62.0, "LC-ωPBE-D3(BJ)": -42.6, "ωB97M-V in C-PCM": -69.1}, "energy_without_thermal_terms_by_ωB97M-V_kJ_per_mol": -133.7, "centre": "Sn6", "centre's_charge": 1.95, "centre's_neighbours": [{"atoms": "Sn6–O5", "group": "OH(Sn), which leaves", "length_ang": 2.12, "bond_order": 0.43, "charge": -0.87, "hydrogen_bonds_accepted": 0}, {"atoms": "Sn6–O7", "group": "OH", "length_ang": 2.033, "bond_order": 0.59, "charge": -0.97, "hydrogen_bonds_accepted": 0, "angle_from_the_leaving_atom": 91}, {"atoms": "Sn6–O8", "group": "OH", "length_ang": 2.032, "bond_order": 0.59, "charge": -0.97, "hydrogen_bonds_accepted": 0, "angle_from_the_leaving_atom": 172}, {"atoms": "Sn6–O9", "group": "OH", "length_ang": 2.032, "bond_order": 0.59, "charge": -0.97, "hydrogen_bonds_accepted": 0, "angle_from_the_leaving_atom": 91}, {"atoms": "Sn6–O12", "group": "OH₂", "length_ang": 2.192, "bond_order": 0.36, "charge": -0.77, "hydrogen_bonds_accepted": 0, "angle_from_the_leaving_atom": 85}, {"atoms": "Sn6–O13", "group": "OH₂", "length_ang": 2.209, "bond_order": 0.35, "charge": -0.77, "hydrogen_bonds_accepted": 0, "angle_from_the_leaving_atom": 86}]}, {"point": "saddle 1", "what": "Between the two ends of its descents, Sn6–F10 forms and H18 moves from F10 to O4.", "unstable_mode_per_cm": "57i", "that_mode_mostly_changes": ["Sn6–F10"], "free_energy_at_25_C_kJ_per_mol": {"ωB97M-V": -8.4, "PBE0-D3(BJ)": 1.1, "r²SCAN-D4": -20.5, "LC-ωPBE-D3(BJ)": -0.3, "ωB97M-V in C-PCM": -29.9}, "energy_without_thermal_terms_by_ωB97M-V_kJ_per_mol": -86.1, "centre": "Sn6", "centre's_charge": 1.96, "centre's_neighbours": [{"atoms": "Sn6–O5", "group": "OH(Sn), which leaves", "length_ang": 2.126, "bond_order": 0.43, "charge": -0.87, "hydrogen_bonds_accepted": 0}, {"atoms": "Sn6–O7", "group": "OH", "length_ang": 2.013, "bond_order": 0.63, "charge": -0.96, "hydrogen_bonds_accepted": 0, "angle_from_the_leaving_atom": 92}, {"atoms": "Sn6–O8", "group": "OH", "length_ang": 2.017, "bond_order": 0.63, "charge": -0.97, "hydrogen_bonds_accepted": 0, "angle_from_the_leaving_atom": 90}, {"atoms": "Sn6–O9", "group": "OH", "length_ang": 2.016, "bond_order": 0.59, "charge": -0.91, "hydrogen_bonds_accepted": 1, "angle_from_the_leaving_atom": 83}, {"atoms": "Sn6–F10", "group": "FH", "length_ang": 3.151, "bond_order": 0.04, "charge": -0.61, "hydrogen_bonds_accepted": 1, "angle_from_the_leaving_atom": 74}, {"atoms": "Sn6–O13", "group": "OH", "length_ang": 2.047, "bond_order": 0.58, "charge": -0.98, "hydrogen_bonds_accepted": 0, "angle_from_the_leaving_atom": 172}], "other_changing_bonds": [{"atoms": "O4–H18", "length_ang": 1.261, "bond_order": 0.37}, {"atoms": "F10–H18", "length_ang": 1.094, "bond_order": 0.45}]}, {"point": "intermediate 1", "what": "an intermediate with the bond whole, and a new group other than water on the metal", "molecules": "Sn₂CH₁₂O₈F⁻ + H₂O", "free_energy_at_25_C_kJ_per_mol": {"ωB97M-V": -69.6, "PBE0-D3(BJ)": -51.2, "r²SCAN-D4": -79.8, "LC-ωPBE-D3(BJ)": -59.2, "ωB97M-V in C-PCM": -89.1}, "energy_without_thermal_terms_by_ωB97M-V_kJ_per_mol": -160.7, "centre": "Sn6", "centre's_charge": 1.97, "centre's_neighbours": [{"atoms": "Sn6–O5", "group": "OH(Sn), which leaves", "length_ang": 2.122, "bond_order": 0.42, "charge": -0.89, "hydrogen_bonds_accepted": 0}, {"atoms": "Sn6–O7", "group": "OH", "length_ang": 2.05, "bond_order": 0.54, "charge": -0.92, "hydrogen_bonds_accepted": 1, "angle_from_the_leaving_atom": 84}, {"atoms": "Sn6–O8", "group": "OH", "length_ang": 2.037, "bond_order": 0.58, "charge": -0.98, "hydrogen_bonds_accepted": 0, "angle_from_the_leaving_atom": 95}, {"atoms": "Sn6–O9", "group": "OH", "length_ang": 2.033, "bond_order": 0.59, "charge": -0.97, "hydrogen_bonds_accepted": 0, "angle_from_the_leaving_atom": 93}, {"atoms": "Sn6–F10", "group": "F", "length_ang": 2.036, "bond_order": 0.43, "charge": -0.7, "hydrogen_bonds_accepted": 0, "angle_from_the_leaving_atom": 168}, {"atoms": "Sn6–O13", "group": "OH₂", "length_ang": 2.232, "bond_order": 0.32, "charge": -0.75, "hydrogen_bonds_accepted": 0, "angle_from_the_leaving_atom": 86}]}, {"point": "saddle 2", "what": "Between the two ends of its descents, Sn6–O5 breaks.", "unstable_mode_per_cm": "85i", "that_mode_mostly_changes": ["O5–Sn6"], "free_energy_at_25_C_kJ_per_mol": {"ωB97M-V": -29.4, "PBE0-D3(BJ)": -14.9, "r²SCAN-D4": -37.8, "LC-ωPBE-D3(BJ)": -19.0, "ωB97M-V in C-PCM": -48.2}, "energy_without_thermal_terms_by_ωB97M-V_kJ_per_mol": -119.6, "centre": "Sn6", "centre's_charge": 1.98, "centre's_neighbours": [{"atoms": "Sn6–O5", "group": "OH(Sn), which leaves", "length_ang": 3.16, "bond_order": 0.05, "charge": -0.93, "hydrogen_bonds_accepted": 0}, {"atoms": "Sn6–O7", "group": "OH", "length_ang": 2.017, "bond_order": 0.62, "charge": -0.99, "hydrogen_bonds_accepted": 0, "angle_from_the_leaving_atom": 91}, {"atoms": "Sn6–O8", "group": "OH", "length_ang": 2.037, "bond_order": 0.57, "charge": -0.89, "hydrogen_bonds_accepted": 1, "angle_from_the_leaving_atom": 74}, {"atoms": "Sn6–O9", "group": "OH", "length_ang": 2.009, "bond_order": 0.64, "charge": -0.96, "hydrogen_bonds_accepted": 0, "angle_from_the_leaving_atom": 172}, {"atoms": "Sn6–F10", "group": "F", "length_ang": 2.042, "bond_order": 0.43, "charge": -0.7, "hydrogen_bonds_accepted": 0, "angle_from_the_leaving_atom": 85}, {"atoms": "Sn6–O11", "group": "OH", "length_ang": 2.032, "bond_order": 0.57, "charge": -0.9, "hydrogen_bonds_accepted": 2, "angle_from_the_leaving_atom": 62}]}, {"point": "the products' complex", "molecules": "SnH₆O₅F⁻ + SnCH₆O₃ + H₂O", "free_energy_at_25_C_kJ_per_mol": {"ωB97M-V": -46.1, "PBE0-D3(BJ)": -34.7, "r²SCAN-D4": -56.8, "LC-ωPBE-D3(BJ)": -37.4, "ωB97M-V in C-PCM": -61.4}, "energy_without_thermal_terms_by_ωB97M-V_kJ_per_mol": -130.8, "centre": "Sn6", "centre's_charge": 1.96, "centre's_neighbours": [{"atoms": "Sn6–O5", "group": "OH(Sn), which leaves", "length_ang": 4.086, "bond_order": 0, "charge": -0.93, "hydrogen_bonds_accepted": 1}, {"atoms": "Sn6–O7", "group": "OH", "length_ang": 2.042, "bond_order": 0.57, "charge": -0.98, "hydrogen_bonds_accepted": 0}, {"atoms": "Sn6–O8", "group": "OH₂", "length_ang": 2.229, "bond_order": 0.32, "charge": -0.74, "hydrogen_bonds_accepted": 0}, {"atoms": "Sn6–O9", "group": "OH", "length_ang": 2.06, "bond_order": 0.53, "charge": -0.92, "hydrogen_bonds_accepted": 1}, {"atoms": "Sn6–F10", "group": "F", "length_ang": 2.049, "bond_order": 0.42, "charge": -0.71, "hydrogen_bonds_accepted": 0}, {"atoms": "Sn6–O11", "group": "OH", "length_ang": 2.065, "bond_order": 0.51, "charge": -0.92, "hydrogen_bonds_accepted": 1}, {"atoms": "Sn6–O13", "group": "OH", "length_ang": 2.053, "bond_order": 0.56, "charge": -0.99, "hydrogen_bonds_accepted": 0}]}], "barrier": {"at_25_C_kJ_per_mol": {"ωB97M-V": 40.5, "PBE0-D3(BJ)": 37.0, "r²SCAN-D4": 42.0, "LC-ωPBE-D3(BJ)": 42.3, "ωB97M-V in C-PCM": 40.9}, "range_over_the_methods_kJ_per_mol": 5.3, "that_range_as_percent_of_ωB97M-V's_barrier": 13, "by_ωB97M-V_it_runs": "from the reactants' complex to saddle 1", "its_parts_by_ωB97M-V_kJ_per_mol": {"energy_in_a_vacuum": 22.1, "the_continuum": 25.5, "zero_point_energy": -7.5, "thermal_enthalpy": -0.6, "minus_T_times_entropy": 1.1}, "the_same_rise_by_the_structures'_B3LYP-D4_kJ_per_mol": 40.1}, "rates": [{"celsius": 25, "barrier_by_ωB97M-V_kJ_per_mol": 40.5, "log10_of_the_rate_per_second_with_1_mol_per_L_of_etchant": {"ωB97M-V": 5.7, "PBE0-D3(BJ)": 6.3, "r²SCAN-D4": 5.4, "LC-ωPBE-D3(BJ)": 5.4, "ωB97M-V in C-PCM": 5.6}}, {"celsius": 80, "barrier_by_ωB97M-V_kJ_per_mol": 41.0, "log10_of_the_rate_per_second_with_1_mol_per_L_of_etchant": {"ωB97M-V": 6.8, "PBE0-D3(BJ)": 7.3, "r²SCAN-D4": 6.6, "LC-ωPBE-D3(BJ)": 6.5, "ωB97M-V in C-PCM": 6.7}}], "another_path": {"mechanism": "binding first: the metal takes a new group, beside its waters or in place of one, and the bond breaks afterwards", "points": ["the reactants' complex", {"point": "saddle 3", "what": "Between the two ends of its descents, Sn6–F10 forms.", "unstable_mode_per_cm": "96i", "that_mode_mostly_changes": ["Sn6–F10"], "free_energy_at_25_C_kJ_per_mol": {"ωB97M-V": 4.8, "PBE0-D3(BJ)": 13.8, "r²SCAN-D4": -11.9, "LC-ωPBE-D3(BJ)": 14.3, "ωB97M-V in C-PCM": -11.3}, "energy_without_thermal_terms_by_ωB97M-V_kJ_per_mol": -92.5, "centre": "Sn6", "centre's_charge": 1.92, "centre's_neighbours": [{"atoms": "Sn6–O5", "group": "O(Sn), which leaves", "length_ang": 2.006, "bond_order": 0.62, "charge": -1.05, "hydrogen_bonds_accepted": 0}, {"atoms": "Sn6–O7", "group": "OH", "length_ang": 2.097, "bond_order": 0.49, "charge": -0.9, "hydrogen_bonds_accepted": 1, "angle_from_the_leaving_atom": 88}, {"atoms": "Sn6–O8", "group": "OH", "length_ang": 2.021, "bond_order": 0.62, "charge": -0.96, "hydrogen_bonds_accepted": 0, "angle_from_the_leaving_atom": 108}, {"atoms": "Sn6–O9", "group": "OH", "length_ang": 2.027, "bond_order": 0.61, "charge": -0.98, "hydrogen_bonds_accepted": 0, "angle_from_the_leaving_atom": 145}, {"atoms": "Sn6–F10", "group": "F", "length_ang": 2.986, "bond_order": 0.06, "charge": -0.71, "hydrogen_bonds_accepted": 3, "angle_from_the_leaving_atom": 84}, {"atoms": "Sn6–O13", "group": "OH", "length_ang": 2.083, "bond_order": 0.52, "charge": -0.93, "hydrogen_bonds_accepted": 1, "angle_from_the_leaving_atom": 86}]}, {"point": "intermediate 2", "what": "an intermediate with the bond whole, and a new group other than water on the metal", "molecules": "Sn₂CH₁₀O₇F⁻ + 2 H₂O", "free_energy_at_25_C_kJ_per_mol": {"ωB97M-V": -44.6, "PBE0-D3(BJ)": -33.0, "r²SCAN-D4": -55.4, "LC-ωPBE-D3(BJ)": -35.6, "ωB97M-V in C-PCM": -58.1}, "energy_without_thermal_terms_by_ωB97M-V_kJ_per_mol": -132.3, "centre": "Sn6", "centre's_charge": 1.95, "centre's_neighbours": [{"atoms": "Sn6–O5", "group": "O(Sn), which leaves", "length_ang": 2.045, "bond_order": 0.55, "charge": -1.07, "hydrogen_bonds_accepted": 0}, {"atoms": "Sn6–O7", "group": "OH", "length_ang": 2.054, "bond_order": 0.56, "charge": -0.99, "hydrogen_bonds_accepted": 0, "angle_from_the_leaving_atom": 95}, {"atoms": "Sn6–O8", "group": "OH", "length_ang": 2.051, "bond_order": 0.56, "charge": -0.98, "hydrogen_bonds_accepted": 0, "angle_from_the_leaving_atom": 92}, {"atoms": "Sn6–O9", "group": "OH", "length_ang": 2.07, "bond_order": 0.52, "charge": -0.93, "hydrogen_bonds_accepted": 1, "angle_from_the_leaving_atom": 92}, {"atoms": "Sn6–F10", "group": "F", "length_ang": 2.039, "bond_order": 0.43, "charge": -0.71, "hydrogen_bonds_accepted": 0, "angle_from_the_leaving_atom": 176}, {"atoms": "Sn6–O11", "group": "OH₂", "length_ang": 2.254, "bond_order": 0.3, "charge": -0.75, "hydrogen_bonds_accepted": 0, "angle_from_the_leaving_atom": 92}]}, {"point": "saddle 4", "what": "Between the two ends of its descents, H24 moves from O12 to O5, H25 moves from O13 to O12 and H26 moves from O11 to O13.", "unstable_mode_per_cm": "797i", "that_mode_mostly_changes": ["O12–H25", "O13–H25"], "free_energy_at_25_C_kJ_per_mol": {"ωB97M-V": -18.5, "PBE0-D3(BJ)": -16.2, "r²SCAN-D4": -43.7, "LC-ωPBE-D3(BJ)": -16.2, "ωB97M-V in C-PCM": -33.8}, "energy_without_thermal_terms_by_ωB97M-V_kJ_per_mol": -92.6, "centre": "Sn6", "centre's_charge": 1.94, "centre's_neighbours": [{"atoms": "Sn6–O5", "group": "O(Sn), which leaves", "length_ang": 2.083, "bond_order": 0.48, "charge": -1.0, "hydrogen_bonds_accepted": 1}, {"atoms": "Sn6–O7", "group": "OH", "length_ang": 2.055, "bond_order": 0.55, "charge": -0.99, "hydrogen_bonds_accepted": 0, "angle_from_the_leaving_atom": 92}, {"atoms": "Sn6–O8", "group": "OH", "length_ang": 2.084, "bond_order": 0.51, "charge": -0.94, "hydrogen_bonds_accepted": 1, "angle_from_the_leaving_atom": 90}, {"atoms": "Sn6–O9", "group": "OH", "length_ang": 2.081, "bond_order": 0.51, "charge": -0.94, "hydrogen_bonds_accepted": 1, "angle_from_the_leaving_atom": 89}, {"atoms": "Sn6–F10", "group": "F", "length_ang": 2.061, "bond_order": 0.41, "charge": -0.71, "hydrogen_bonds_accepted": 0, "angle_from_the_leaving_atom": 176}, {"atoms": "Sn6–O11", "group": "OH", "length_ang": 2.103, "bond_order": 0.46, "charge": -0.88, "hydrogen_bonds_accepted": 1, "angle_from_the_leaving_atom": 93}], "other_changing_bonds": [{"atoms": "O5–H24", "length_ang": 1.41, "bond_order": 0.26}, {"atoms": "O11–H26", "length_ang": 1.413, "bond_order": 0.26}, {"atoms": "O12–H24", "length_ang": 1.069, "bond_order": 0.59}, {"atoms": "O12–H25", "length_ang": 1.228, "bond_order": 0.4}, {"atoms": "O13–H25", "length_ang": 1.192, "bond_order": 0.44}, {"atoms": "O13–H26", "length_ang": 1.07, "bond_order": 0.58}]}, "intermediate 1", "saddle 2", "the products' complex"], "barrier_at_25_C_kJ_per_mol": {"ωB97M-V": 53.7, "PBE0-D3(BJ)": 49.7, "r²SCAN-D4": 50.1, "LC-ωPBE-D3(BJ)": 56.9, "ωB97M-V in C-PCM": 57.8}}, "net_reaction": {"about": "That bond's reaction with the neutral reagent, between separate molecules in the continuum with no explicit water, each at 1 mol/L but for water, which is pure. Against eight measured equilibria, ωB97M-V's net reactions are 28 kJ/mol (109%) too favourable for the four in which HF replaces a borate's OH, and 6 (47%) off on average for the rest. Against the NBS tables (Wagman et al., J. Phys. Chem. Ref. Data 11, Suppl. 2, 1982), ωB97M-V in SMD hydrates a lone HF 14 kJ/mol (43%) too weakly, and a water 4 kJ/mol (16%) too strongly, which by itself makes the side with HF too high.", "smiles": "F + [CH3][Sn]([OH])([OH])[O][Sn]([OH])([OH])[OH] >> [CH3][Sn]([OH])([OH])[OH] + [OH][Sn]([OH])([OH])[F]", "free_energy_at_25_C_kJ_per_mol": {"ωB97M-V": -31.3, "PBE0-D3(BJ)": -28.5, "r²SCAN-D4": -31.0, "LC-ωPBE-D3(BJ)": -32.2, "CCSD(T)": -22.8, "ωB97M-V in C-PCM": -22.8}, "energy_without_thermal_terms_by_ωB97M-V_kJ_per_mol": -9.3}, "other_saddles_or_held_points": {"about": "These are the structures' own B3LYP-D4 energies, with no thermal terms, above the reactants' complex. None is on the paths above.", "list": [{"between": ["the products' complex", "an intermediate with the bond whole, and a new group other than water on the metal"], "is_a_saddle": true, "energy_kJ_per_mol": 28.9, "changing_bonds_ang": ["O–Sn 3.31"]}, {"between": ["intermediate 1", "an intermediate with the bond whole, and a new group other than water on the metal"], "is_a_saddle": true, "energy_kJ_per_mol": 33.1, "changing_bonds_ang": ["Sn–O 2.40", "O–H 1.28", "O–H 1.44", "O–H 1.15", "O–H 1.06"]}, {"between": ["the reactants' complex", "an intermediate with the bond whole, and a new group other than water on the metal"], "is_a_saddle": true, "energy_kJ_per_mol": 51.9, "changing_bonds_ang": ["Sn–F 2.67", "F–H 1.03", "O–H 1.39"]}, {"between": ["an intermediate with the bond whole, and a new group other than water on the metal", "an intermediate with the bond whole, and a new group other than water on the metal"], "is_a_saddle": true, "energy_kJ_per_mol": 53.1, "changing_bonds_ang": ["O–H 1.71", "Sn–F 2.44", "F–H 1.08", "O–H 1.29"]}]}, "starts_in_the_search": 10573, "series": ["Sn(OH)–OSn(OH)₂CH₃, with OH or CH₃ on the centre, in which what changes is the number of CH₃ groups on the centre", "Sn(OH)₃–OSn(OH)₂CH₃ with each etchant"], "structures_ang": {"the separate cluster": ["C 1.131 -0.032 -2.903", "Sn -0.026 0.594 -1.240", "O 0.807 1.828 0.129", "O -1.703 1.560 -1.751", "O -0.680 -0.876 -0.050", "Sn -0.523 -1.006 1.907", "O 0.363 0.633 2.590", "O 0.402 -2.670 2.458", "O -2.261 -1.334 2.800", "H 0.543 -0.776 -3.456", "H 2.060 -0.470 -2.515", "H 1.336 0.851 -3.522", "H 1.737 2.027 -0.071", "H -2.238 1.785 -0.972", "H 0.610 1.175 1.798", "H 1.297 -2.720 2.083", "H -2.856 -0.569 2.715"], "the reactants' complex": ["C 0.965 3.440 -0.265", "Sn 0.487 1.547 -1.110", "O -1.442 0.924 -1.342", "O 1.834 0.018 -1.197", "O 0.192 0.649 0.908", "Sn -0.393 -1.251 1.644", "O -1.790 -0.404 2.853", "O -0.949 -3.159 2.070", "O 1.115 -1.233 3.005", "F -0.790 -3.045 -1.431", "O 0.707 1.988 -3.116", "O 0.917 -2.051 0.078", "O -1.854 -1.282 -0.013", "H 1.945 3.359 0.225", "H 0.194 3.700 0.473", "H 0.998 4.184 -1.072", "H 1.619 -0.407 2.938", "H 2.149 -0.122 -2.104", "H -1.556 -2.025 -0.650", "H -0.291 -3.793 1.747", "H -2.627 -0.286 2.378", "H 0.532 1.220 -3.683", "H 0.312 -2.535 -0.597", "H -1.719 0.965 -2.271", "H -0.127 1.324 1.530", "H 1.346 -1.296 -0.443", "H -1.774 -0.431 -0.552"], "saddle 1": ["C -1.132 -2.865 -0.744", "Sn 0.184 -1.199 -0.939", "O 0.965 -1.563 -2.850", "O -0.525 0.627 -1.589", "O -0.529 -0.452 1.055", "Sn -0.043 1.052 2.476", "O -0.257 -0.234 4.009", "O -1.818 1.942 2.121", "O 1.759 0.988 1.575", "F -0.540 2.561 -0.246", "O 2.049 -0.971 -0.268", "O 0.614 0.746 -4.127", "O 0.657 2.565 3.664", "H -2.148 -2.480 -0.579", "H -1.086 -3.459 -1.666", "H -0.808 -3.460 0.121", "H 0.469 -2.269 -3.292", "H -0.519 1.660 -0.865", "H -0.528 -1.108 3.685", "H -1.747 2.298 1.214", "H 0.846 -0.161 -3.776", "H 2.058 -0.290 0.447", "H 1.448 1.237 -4.133", "H 2.378 1.623 1.967", "H -1.474 -0.658 1.142", "H -0.081 3.028 4.091", "H -0.191 0.842 -2.493"], "intermediate 1": ["C -2.188 0.050 2.790", "Sn -1.155 0.868 1.117", "O -1.882 0.690 -0.795", "O -1.790 2.828 1.285", "O -0.334 -1.175 0.613", "Sn 1.035 -1.768 -0.896", "O 2.338 -0.562 0.130", "O 1.585 -3.496 0.032", "O -0.383 -2.828 -1.895", "F 2.388 -1.921 -2.410", "O 0.773 1.464 1.051", "O 1.386 2.378 -1.426", "O 0.295 -0.007 -2.049", "H -1.445 -0.250 3.542", "H -2.758 -0.826 2.453", "H -2.859 0.818 3.196", "H -2.299 1.519 -1.078", "H -1.311 3.413 0.678", "H 3.027 -0.217 -0.459", "H 2.285 -3.318 0.679", "H -0.815 -2.280 -2.566", "H 1.382 0.711 0.832", "H 2.348 2.490 -1.457", "H -0.610 0.264 -1.685", "H -1.030 -1.842 0.718", "H 1.177 2.180 -0.473", "H 0.841 0.818 -1.926"], "saddle 2": ["C 0.851 -3.332 -1.586", "Sn 0.223 -1.692 -0.387", "O -1.709 -1.069 -0.348", "O 0.204 -0.408 -2.355", "O 1.460 -0.204 0.141", "Sn -0.021 2.587 0.174", "O -1.817 1.669 0.132", "O 0.313 2.145 -1.786", "O -0.758 4.443 0.394", "F 1.856 3.390 0.181", "O 0.456 1.741 1.959", "O -0.736 -0.422 3.213", "O 0.168 -2.421 1.554", "H 1.868 -3.122 -1.944", "H 0.159 -3.424 -2.434", "H 0.837 -4.240 -0.969", "H -2.147 -1.431 0.440", "H -0.569 -0.566 -2.920", "H -1.749 0.702 -0.047", "H 1.239 0.144 1.026", "H -1.728 4.421 0.419", "H -0.330 0.368 2.791", "H 1.286 2.104 2.308", "H 1.192 2.461 -2.053", "H -0.436 -1.175 2.647", "H -0.330 -3.252 1.608", "H 0.218 0.583 -2.162"], "the products' complex": ["C -1.117 -3.680 -2.069", "Sn -0.701 -1.774 -1.237", "O 1.151 -1.025 -1.621", "O -1.902 -0.285 -1.798", "O -0.639 -1.740 0.762", "Sn 0.181 2.261 0.847", "O 1.234 2.391 2.592", "O 1.689 0.716 0.290", "O -0.683 1.972 -1.000", "F 1.496 3.550 -0.053", "O -0.951 0.731 1.649", "O 1.816 -1.457 1.876", "O -1.106 3.765 1.391", "H -2.174 -3.911 -1.880", "H -0.913 -3.634 -3.147", "H -0.462 -4.412 -1.578", "H 1.484 0.174 -0.529", "H -1.481 0.577 -1.520", "H 1.985 2.993 2.480", "H 1.821 0.021 0.992", "H -0.181 2.430 -1.691", "H 1.670 -1.323 2.824", "H -1.879 1.002 1.716", "H -0.817 -0.806 1.089", "H 0.925 -1.701 1.509", "H 1.267 -0.788 -2.556", "H -1.713 3.955 0.660"], "saddle 3": ["C 1.330 -3.292 1.067", "Sn 0.244 -1.527 0.626", "O 1.245 -0.341 2.302", "O -1.550 -1.139 1.396", "O 0.895 -0.067 -0.529", "Sn -0.116 1.346 -1.533", "O -1.308 -0.178 -2.341", "O 0.781 1.603 -3.325", "O -1.720 2.583 -1.484", "F -1.860 1.385 0.890", "O -0.862 -2.380 -1.171", "O 0.348 2.082 2.044", "O 1.077 2.714 -0.511", "H 2.373 -3.128 0.766", "H 0.885 -4.124 0.506", "H 1.265 -3.466 2.149", "H 1.045 -0.662 3.197", "H -1.744 -0.172 1.231", "H 0.773 3.614 -0.703", "H 1.494 2.256 -3.250", "H -2.079 2.384 -0.591", "H -1.112 -1.542 -1.724", "H -0.310 -2.937 -1.744", "H 0.929 0.630 2.262", "H -0.566 1.848 1.713", "H -2.227 0.111 -2.447", "H 0.769 2.400 1.203"], "intermediate 2": ["C 0.659 -3.671 -0.760", "Sn 0.151 -1.613 -0.612", "O 1.030 -0.383 -1.946", "O -1.808 -1.284 -1.044", "O 0.429 -0.709 1.111", "Sn 0.937 1.233 1.503", "O 2.521 0.749 2.718", "O -0.456 1.379 3.000", "O 2.091 1.360 -0.211", "F 1.333 3.204 1.839", "O -0.741 2.016 0.218", "O -2.952 0.548 0.541", "O -0.617 1.697 -2.463", "H 1.738 -3.773 -0.578", "H 0.082 -4.219 -0.003", "H 0.399 -4.013 -1.771", "H 1.535 0.286 -1.400", "H -2.292 -2.111 -1.199", "H 2.617 -0.215 2.755", "H -0.873 0.512 3.120", "H 2.154 2.277 -0.519", "H -2.595 -0.200 -0.012", "H -0.622 1.957 -0.770", "H -2.994 0.197 1.444", "H -0.097 2.361 -2.940", "H -1.593 1.524 0.402", "H -0.036 0.891 -2.422"], "saddle 4": ["C -0.200 -3.166 -2.193", "Sn -0.067 -1.062 -1.955", "O 1.535 -0.232 -2.841", "O -1.646 -0.045 -2.671", "O 0.075 -0.350 -0.100", "Sn 0.213 1.677 0.360", "O 1.639 1.334 1.800", "O 1.646 1.904 -1.136", "O -1.396 2.027 -0.912", "F 0.296 3.711 0.684", "O -1.136 1.500 1.963", "O 0.189 -1.930 1.803", "O -0.887 -0.494 3.418", "H 0.700 -3.618 -1.755", "H -1.102 -3.514 -1.673", "H -0.261 -3.386 -3.267", "H 1.689 0.610 -2.337", "H -1.669 0.790 -2.134", "H 2.517 1.391 1.395", "H 1.616 2.803 -1.498", "H -1.377 2.943 -1.229", "H 1.122 -2.076 2.027", "H -2.048 1.574 1.643", "H 0.175 -1.276 0.958", "H -0.321 -1.241 2.682", "H -1.013 0.387 2.824", "H -0.288 -0.261 4.146"]}, "run_times": ["search by a learned potential (OrbMol-v2) plus a model of solvation (27 atoms): 619 s on 32 vCPUs (AMD EPYC).", "convergence of saddles, with the descents to their ends, by B3LYP-D4 in C-PCM water, in PySCF, 11 runs (27 atoms): 437 to 1,858 s each on 16 vCPUs (AMD EPYC, Intel Xeon).", "relaxation of the lowest candidates by B3LYP-D4 in C-PCM water, in PySCF, 7 runs (27 atoms): 231 to 597 s each on 16 vCPUs (AMD EPYC, Intel Xeon).", "search by a learned potential (OrbMol-v2) plus a model of solvation, 6 runs (10 to 27 atoms): 76 to 1,696 s each on 16 vCPUs (AMD EPYC, Intel Xeon).", "vibrations by B3LYP-D4 in C-PCM water, in PySCF, 9 runs (27 atoms): 562 to 1,441 s each on 32 vCPUs (AMD EPYC, Intel Xeon).", "def2-TZVPD single points in PySCF, in four functionals in SMD water, and in ωB97M-V also in C-PCM and a vacuum, 16 runs (27 atoms): 578 to 1,721 s each on 8 vCPUs (AMD EPYC, Intel Xeon).", "relaxation of the lowest candidates by B3LYP-D4 in C-PCM water, in PySCF (17 atoms): 384 s on 8 vCPUs (AMD EPYC).", "vibrations by B3LYP-D4 in C-PCM water, in PySCF (17 atoms): 332 s on 16 vCPUs (AMD EPYC).", "relaxation of the lowest candidates by B3LYP-D4 in C-PCM water, in PySCF, 4 runs (2 to 11 atoms): 12 to 149 s each on 4 vCPUs (AMD EPYC, Intel Xeon).", "vibrations by B3LYP-D4 in C-PCM water, in PySCF, 4 runs (2 to 11 atoms): 7 to 174 s each on 4 vCPUs (AMD EPYC, Intel Xeon).", "search by a learned potential (OrbMol-v2) plus a model of solvation, 2 runs (2 to 8 atoms): 11 to 213 s each on 4 vCPUs (AMD EPYC).", "def2-TZVPD single points in PySCF, in four functionals in SMD water, and in ωB97M-V also in C-PCM and a vacuum, 5 runs (2 to 17 atoms): 11 to 413 s each on 4 vCPUs (AMD EPYC, Intel Xeon)."]}